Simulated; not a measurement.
{"formula": "NaY(CO3)F2", "space_group": "Pnma", "property": "infrared spectrum", "method": {"name": "r²SCAN, from the harmonic vibrations at Γ and the Born charges", "program": "dft", "known_error": "In our tests of r²SCAN on 200 measured infrared and Raman lines of 41 crystals, half of the frequencies were within 1.6% and nine in ten within 7%, soft ones worst, but no intensity was compared with a measurement."}, "notes": ["By symmetry, the optical modes are 15Ag + 9B1g + 15B2g + 9B3g, seen in Raman spectra alone; 14B1u + 8B2u + 14B3u, seen in infrared spectra alone; and 9Au, seen in neither.", "Only a few kinds of bond are examined in naming a mode's motion, so it may also stretch others.", "The lines are at their harmonic, transverse frequencies. Stability away from Γ wasn't calculated. Intensities are areas, averaged over directions and for a mole of the formula as it's written. A relative one has the largest as 100, and is null where symmetry forbids the line. Brackets give the direction of the field that is absorbed. Only the main shares of the kinetic energy are given.", "The remaining notes are on the crystal's structure and ground state.", "The gap in r²SCAN is typically 20 to 30% too narrow, by our tests."], "values": {"infrared_active_lines": 36, "strongest_line_cm-1": 1546, "its_intensity_km_per_mol": 1683, "total_intensity_km_per_mol": 4523, "highest_polar_longitudinal_frequency_cm-1": 1653, "lines": [{"frequency_cm-1": 44, "symmetry": "B3g", "relative_intensity": null, "raman_active": true, "kinetic_energy": "O 68%, F 17%"}, {"frequency_cm-1": 66, "symmetry": "Au", "relative_intensity": null, "raman_active": false, "kinetic_energy": "Na 44%, O 39%, F 16%"}, {"frequency_cm-1": 69, "symmetry": "Ag", "relative_intensity": null, "raman_active": true, "kinetic_energy": "Y 51%, O 23%"}, {"frequency_cm-1": 84, "symmetry": "Au", "relative_intensity": null, "raman_active": false, "kinetic_energy": "Y 42%, O 33%, F 15%"}, {"frequency_cm-1": 87, "symmetry": "B2g", "relative_intensity": null, "raman_active": true, "kinetic_energy": "O 39%, Y 34%"}, {"frequency_cm-1": 89, "symmetry": "B1g", "relative_intensity": null, "raman_active": true, "kinetic_energy": "O 88%", "motion": "turns CO₃ groups"}, {"frequency_cm-1": 90, "symmetry": "B1u (∥ c)", "relative_intensity": 0, "raman_active": false, "kinetic_energy": "Y 50%, O 24%, F 19%"}, {"frequency_cm-1": 102, "symmetry": "Au", "relative_intensity": null, "raman_active": false, "kinetic_energy": "O 39%, Y 33%"}, {"frequency_cm-1": 106, "symmetry": "B2u (∥ b)", "relative_intensity": 0, "raman_active": false, "kinetic_energy": "O 64%, Y 17%"}, {"frequency_cm-1": 108, "symmetry": "B1g", "relative_intensity": null, "raman_active": true, "kinetic_energy": "Na 73%"}, {"frequency_cm-1": 109, "symmetry": "B2u (∥ b)", "relative_intensity": 3, "raman_active": false, "kinetic_energy": "O 50%, Na 30%, F 17%"}, {"frequency_cm-1": 114, "symmetry": "B3g", "relative_intensity": null, "raman_active": true, "kinetic_energy": "Na 68%, O 30%"}, {"frequency_cm-1": 122, "symmetry": "B2g", "relative_intensity": null, "raman_active": true, "kinetic_energy": "Y 68%, O 21%"}, {"frequency_cm-1": 128, "symmetry": "B1g", "relative_intensity": null, "raman_active": true, "kinetic_energy": "O 63%, Y 15%", "motion": "shifts CO₃ groups"}, {"frequency_cm-1": 128, "symmetry": "B3g", "relative_intensity": null, "raman_active": true, "kinetic_energy": "O 69%", "motion": "shifts CO₃ groups"}, {"frequency_cm-1": 134, "symmetry": "B2u (∥ b)", "relative_intensity": 3, "raman_active": false, "kinetic_energy": "O 56%, F 23%"}, {"frequency_cm-1": 135, "symmetry": "Ag", "relative_intensity": null, "raman_active": true, "kinetic_energy": "Na 70%"}, {"frequency_cm-1": 139, "symmetry": "B3u (∥ a)", "relative_intensity": 0, "raman_active": false, "kinetic_energy": "Y 59%, F 32%"}, {"frequency_cm-1": 139, "symmetry": "Au", "relative_intensity": null, "raman_active": false, "kinetic_energy": "O 56%, Na 26%, F 17%", "motion": "turns CO₃ groups"}, {"frequency_cm-1": 143, "symmetry": "B3u (∥ a)", "relative_intensity": 0, "raman_active": false, "kinetic_energy": "Na 71%, Y 16%"}, {"frequency_cm-1": 148, "symmetry": "B1g", "relative_intensity": null, "raman_active": true, "kinetic_energy": "O 80%", "motion": "turns CO₃ groups"}, {"frequency_cm-1": 164, "symmetry": "B1u (∥ c)", "relative_intensity": 0, "raman_active": false, "kinetic_energy": "O 60%, Y 16%"}, {"frequency_cm-1": 164, "symmetry": "Au", "relative_intensity": null, "raman_active": false, "kinetic_energy": "O 63%, Na 24%", "motion": "turns CO₃ groups"}, {"frequency_cm-1": 167, "symmetry": "B2g", "relative_intensity": null, "raman_active": true, "kinetic_energy": "O 51%, Y 36%"}, {"frequency_cm-1": 172, "symmetry": "B3g", "relative_intensity": null, "raman_active": true, "kinetic_energy": "O 74%", "motion": "turns CO₃ groups"}, {"frequency_cm-1": 180, "symmetry": "B2u (∥ b)", "relative_intensity": 0, "raman_active": false, "kinetic_energy": "F 36%, Na 33%, O 24%"}, {"frequency_cm-1": 184, "symmetry": "Ag", "relative_intensity": null, "raman_active": true, "kinetic_energy": "Y 88%"}, {"frequency_cm-1": 198, "symmetry": "Ag", "relative_intensity": null, "raman_active": true, "kinetic_energy": "O 46%, Na 35%"}, {"frequency_cm-1": 200, "symmetry": "B1g", "relative_intensity": null, "raman_active": true, "kinetic_energy": "F 89%"}, {"frequency_cm-1": 203, "symmetry": "B3u (∥ a)", "relative_intensity": 0, "raman_active": false, "kinetic_energy": "O 52%, Na 44%"}, {"frequency_cm-1": 210, "symmetry": "Ag", "relative_intensity": null, "raman_active": true, "kinetic_energy": "F 49%, O 21%, Na 18%"}, {"frequency_cm-1": 211, "symmetry": "B2g", "relative_intensity": null, "raman_active": true, "kinetic_energy": "F 71%"}, {"frequency_cm-1": 216, "symmetry": "B1u (∥ c)", "relative_intensity": 0, "raman_active": false, "kinetic_energy": "Na 66%"}, {"frequency_cm-1": 221, "symmetry": "B3g", "relative_intensity": null, "raman_active": true, "kinetic_energy": "F 63%, O 18%, Y 16%"}, {"frequency_cm-1": 225, "symmetry": "B2g", "relative_intensity": null, "raman_active": true, "kinetic_energy": "Na 80%"}, {"frequency_cm-1": 231, "symmetry": "Au", "relative_intensity": null, "raman_active": false, "kinetic_energy": "F 87%", "motion": "stretches Y–F"}, {"frequency_cm-1": 231, "symmetry": "B3g", "relative_intensity": null, "raman_active": true, "kinetic_energy": "Y 51%, F 32%, O 17%"}, {"frequency_cm-1": 232, "symmetry": "B3u (∥ a)", "relative_intensity": 11, "raman_active": false, "kinetic_energy": "F 60%, Na 19%"}, {"frequency_cm-1": 241, "symmetry": "B1u (∥ c)", "relative_intensity": 0, "raman_active": false, "kinetic_energy": "F 55%"}, {"frequency_cm-1": 248, "symmetry": "B2u (∥ b)", "relative_intensity": 0, "raman_active": false, "kinetic_energy": "F 66%, O 32%"}, {"frequency_cm-1": 250, "symmetry": "Ag", "relative_intensity": null, "raman_active": true, "kinetic_energy": "Na 59%, O 28%"}, {"frequency_cm-1": 251, "symmetry": "B3u (∥ a)", "relative_intensity": 3, "raman_active": false, "kinetic_energy": "O 47%, Na 28%", "motion": "shifts CO₃ groups"}, {"frequency_cm-1": 260, "symmetry": "B3u (∥ a)", "relative_intensity": 6, "raman_active": false, "kinetic_energy": "O 63%", "motion": "stretches Y–O"}, {"frequency_cm-1": 262, "symmetry": "B1u (∥ c)", "relative_intensity": 12, "raman_active": false, "kinetic_energy": "Na 75%, F 18%"}, {"frequency_cm-1": 262, "symmetry": "Ag", "relative_intensity": null, "raman_active": true, "kinetic_energy": "O 79%", "motion": "shifts CO₃ groups"}, {"frequency_cm-1": 264, "symmetry": "B2g", "relative_intensity": null, "raman_active": true, "kinetic_energy": "Na 63%, O 18%"}, {"frequency_cm-1": 265, "symmetry": "B2u (∥ b)", "relative_intensity": 0, "raman_active": false, "kinetic_energy": "F 57%, O 30%"}, {"frequency_cm-1": 266, "symmetry": "Au", "relative_intensity": null, "raman_active": false, "kinetic_energy": "F 62%, O 38%"}, {"frequency_cm-1": 268, "symmetry": "B1g", "relative_intensity": null, "raman_active": true, "kinetic_energy": "Y 50%, F 20%, Na 16%"}, {"frequency_cm-1": 283, "symmetry": "B1u (∥ c)", "relative_intensity": 5, "raman_active": false, "kinetic_energy": "O 57%, F 22%", "motion": "stretches Y–O"}, {"frequency_cm-1": 289, "symmetry": "Ag", "relative_intensity": null, "raman_active": true, "kinetic_energy": "O 53%, Y 28%", "motion": "shifts CO₃ groups"}, {"frequency_cm-1": 290, "symmetry": "B1u (∥ c)", "relative_intensity": 8, "raman_active": false, "kinetic_energy": "F 52%, Y 30%, Na 16%", "motion": "stretches Y–F"}, {"frequency_cm-1": 291, "symmetry": "B2g", "relative_intensity": null, "raman_active": true, "kinetic_energy": "O 53%, Y 21%", "motion": "shifts CO₃ groups"}, {"frequency_cm-1": 296, "symmetry": "B3u (∥ a)", "relative_intensity": 16, "raman_active": false, "kinetic_energy": "O 52%, Y 24%", "motion": "shifts CO₃ groups"}, {"frequency_cm-1": 297, "symmetry": "B3g", "relative_intensity": null, "raman_active": true, "kinetic_energy": "F 89%", "motion": "stretches Y–F"}, {"frequency_cm-1": 300, "symmetry": "B1u (∥ c)", "relative_intensity": 0, "raman_active": false, "kinetic_energy": "O 63%, Y 26%", "motion": "stretches Y–O"}, {"frequency_cm-1": 300, "symmetry": "B2g", "relative_intensity": null, "raman_active": true, "kinetic_energy": "O 52%, Y 24%, F 18%", "motion": "stretches Y–O"}, {"frequency_cm-1": 307, "symmetry": "B1g", "relative_intensity": null, "raman_active": true, "kinetic_energy": "F 86%", "motion": "stretches Y–F"}, {"frequency_cm-1": 310, "symmetry": "Ag", "relative_intensity": null, "raman_active": true, "kinetic_energy": "F 90%", "motion": "stretches Y–F"}, {"frequency_cm-1": 323, "symmetry": "B3u (∥ a)", "relative_intensity": 0, "raman_active": false, "kinetic_energy": "F 58%, Y 29%", "motion": "stretches Y–F"}, {"frequency_cm-1": 325, "symmetry": "B2g", "relative_intensity": null, "raman_active": true, "kinetic_energy": "F 72%", "motion": "stretches Y–F"}, {"frequency_cm-1": 329, "symmetry": "Au", "relative_intensity": null, "raman_active": false, "kinetic_energy": "F 78%, Y 22%", "motion": "stretches Y–F"}, {"frequency_cm-1": 331, "symmetry": "B2u (∥ b)", "relative_intensity": 23, "raman_active": false, "kinetic_energy": "F 78%, Y 21%", "motion": "stretches Y–F"}, {"frequency_cm-1": 356, "symmetry": "B3g", "relative_intensity": null, "raman_active": true, "kinetic_energy": "F 81%, Y 19%", "motion": "stretches Y–F"}, {"frequency_cm-1": 361, "symmetry": "B1g", "relative_intensity": null, "raman_active": true, "kinetic_energy": "F 76%, Y 23%", "motion": "stretches Y–F"}, {"frequency_cm-1": 424, "symmetry": "B2g", "relative_intensity": null, "raman_active": true, "kinetic_energy": "F 96%", "motion": "stretches Y–F"}, {"frequency_cm-1": 426, "symmetry": "Ag", "relative_intensity": null, "raman_active": true, "kinetic_energy": "F 98%", "motion": "stretches Y–F"}, {"frequency_cm-1": 431, "symmetry": "B1u (∥ c)", "relative_intensity": 0, "raman_active": false, "kinetic_energy": "F 95%", "motion": "stretches Y–F"}, {"frequency_cm-1": 450, "symmetry": "B3u (∥ a)", "relative_intensity": 0, "raman_active": false, "kinetic_energy": "F 99%", "motion": "stretches Y–F"}, {"frequency_cm-1": 680, "symmetry": "Ag", "relative_intensity": null, "raman_active": true, "kinetic_energy": "O 93%", "motion": "bends CO₃ groups"}, {"frequency_cm-1": 681, "symmetry": "B3u (∥ a)", "relative_intensity": 0, "raman_active": false, "kinetic_energy": "O 93%", "motion": "bends CO₃ groups"}, {"frequency_cm-1": 692, "symmetry": "B2g", "relative_intensity": null, "raman_active": true, "kinetic_energy": "O 92%", "motion": "bends CO₃ groups"}, {"frequency_cm-1": 692, "symmetry": "B1u (∥ c)", "relative_intensity": 0, "raman_active": false, "kinetic_energy": "O 92%", "motion": "bends CO₃ groups"}, {"frequency_cm-1": 769, "symmetry": "Ag", "relative_intensity": null, "raman_active": true, "kinetic_energy": "O 91%", "motion": "bends CO₃ groups"}, {"frequency_cm-1": 769, "symmetry": "B3u (∥ a)", "relative_intensity": 0, "raman_active": false, "kinetic_energy": "O 91%", "motion": "bends CO₃ groups"}, {"frequency_cm-1": 777, "symmetry": "B1u (∥ c)", "relative_intensity": 0, "raman_active": false, "kinetic_energy": "O 90%", "motion": "bends CO₃ groups"}, {"frequency_cm-1": 780, "symmetry": "B2g", "relative_intensity": null, "raman_active": true, "kinetic_energy": "O 90%", "motion": "bends CO₃ groups"}, {"frequency_cm-1": 823, "symmetry": "B2u (∥ b)", "relative_intensity": 3, "raman_active": false, "kinetic_energy": "C 79%, O 21%", "motion": "bends CO₃ groups"}, {"frequency_cm-1": 824, "symmetry": "Au", "relative_intensity": null, "raman_active": false, "kinetic_energy": "C 79%, O 21%", "motion": "bends CO₃ groups"}, {"frequency_cm-1": 838, "symmetry": "B3g", "relative_intensity": null, "raman_active": true, "kinetic_energy": "C 79%, O 21%", "motion": "bends CO₃ groups"}, {"frequency_cm-1": 838, "symmetry": "B1g", "relative_intensity": null, "raman_active": true, "kinetic_energy": "C 78%, O 22%", "motion": "bends CO₃ groups"}, {"frequency_cm-1": 1119, "symmetry": "B1u (∥ c)", "relative_intensity": 1, "raman_active": false, "kinetic_energy": "O 99%", "motion": "stretches C–O symmetrically"}, {"frequency_cm-1": 1119, "symmetry": "B3u (∥ a)", "relative_intensity": 0, "raman_active": false, "kinetic_energy": "O 99%", "motion": "stretches C–O symmetrically"}, {"frequency_cm-1": 1121, "symmetry": "Ag", "relative_intensity": null, "raman_active": true, "kinetic_energy": "O 99%", "motion": "stretches C–O symmetrically"}, {"frequency_cm-1": 1121, "symmetry": "B2g", "relative_intensity": null, "raman_active": true, "kinetic_energy": "O 99%", "motion": "stretches C–O symmetrically"}, {"frequency_cm-1": 1430, "symmetry": "Ag", "relative_intensity": null, "raman_active": true, "kinetic_energy": "C 72%, O 28%", "motion": "stretches C–O antisymmetrically"}, {"frequency_cm-1": 1431, "symmetry": "B1u (∥ c)", "relative_intensity": 61, "raman_active": false, "kinetic_energy": "C 71%, O 29%", "motion": "stretches C–O antisymmetrically"}, {"frequency_cm-1": 1442, "symmetry": "B2g", "relative_intensity": null, "raman_active": true, "kinetic_energy": "C 71%, O 29%", "motion": "stretches C–O antisymmetrically"}, {"frequency_cm-1": 1459, "symmetry": "B3u (∥ a)", "relative_intensity": 10, "raman_active": false, "kinetic_energy": "C 71%, O 28%", "motion": "stretches C–O antisymmetrically"}, {"frequency_cm-1": 1514, "symmetry": "Ag", "relative_intensity": null, "raman_active": true, "kinetic_energy": "C 73%, O 27%", "motion": "stretches C–O antisymmetrically"}, {"frequency_cm-1": 1532, "symmetry": "B2g", "relative_intensity": null, "raman_active": true, "kinetic_energy": "C 72%, O 28%", "motion": "stretches C–O antisymmetrically"}, {"frequency_cm-1": 1546, "symmetry": "B3u (∥ a)", "relative_intensity": 100, "raman_active": false, "kinetic_energy": "C 73%, O 27%", "motion": "stretches C–O antisymmetrically"}, {"frequency_cm-1": 1561, "symmetry": "B1u (∥ c)", "relative_intensity": 0, "raman_active": false, "kinetic_energy": "C 73%, O 27%", "motion": "stretches C–O antisymmetrically"}]}, "structure": {"cell": {"a": 6.309, "b": 6.955, "c": 9.157}, "sites": [["Na", "4c", 0.1699, 0.25, 0.2178], ["Y", "4c", 0.0113, 0.25, 0.5773], ["C", "4c", 0.4579, 0.25, 0.5585], ["O", "4c", 0.1571, 0.25, 0.9567], ["O", "4c", 0.3346, 0.25, 0.447], ["O", "4c", 0.3672, 0.25, 0.6858], ["F", "8d", 0.0437, 0.5605, 0.6307]], "relaxed_in": "r²SCAN", "starting_structure": "a measured one from the Crystallography Open Database"}, "ground_state": {"method": "r²SCAN", "program": "dft", "energy_above_hull_meV_per_atom": 0, "magnetic_order": "none"}, "notes_on_the_results": {"notes": ["The Born charges, as means over directions and each element's atoms, are 1.13 for Na, 3.72 for Y, 2.21 for C, −1.54 for O and −1.21 for F. A line's dipole needn't follow from the mean Born charges, since their principal values run from 0.39 to 3.58 for C, from −3.41 to −0.57 for O and from −1.67 to −0.89 for F."]}, "run_times": {"this_property": ["r²SCAN DFPT Γ-point phonons, permittivity and Born charges with their ground state (32 atoms, 24 k-points, further k-points of its own for the field's response): 96 s on 16 vCPUs (Intel Xeon)."]}}